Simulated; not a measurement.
{"formula": "In2S3", "space_group": "R-3c", "property": "point defect", "of": {"defect": "Mn on In's site"}, "method": {"name": "HSE06 supercell at one k-point, with the atoms held where r²SCAN left them after a search in PBEsol, and corrected for its size", "program": "VASP 6.6.1, with our DFT code for the band gap and the permittivities, and pydefect 0.10.1 for the correction", "known_error": "Twelve levels of V to Ni in five semiconductors, none an oxide or halide, lay 0.2 eV too near the valence band on average and up to 0.75."}, "notes": ["Charges from +5 to −2 were calculated, in a supercell of 50 atoms whose images lie 9.6 Å apart. There, at one mean-value k-point, away from Γ, VASP relaxed 42 defect structures with PBEsol, and then, with r²SCAN, the best at each charge that the defect held. A relaxation stops, often at its first step in the second functional, once it is predicted to gain under 4 meV more in the first or 8 meV in the second, and that gain is counted. One that runs out of steps may have up to 50 meV left. The size correction (after Kumagai and Oba) uses a static permittivity of 17 to 22 by axis.", "Where Mn has a partly filled d or f shell, its levels are less sure, since its structures and spins are r²SCAN's, and a hybrid too can misplace such a shell.", "Only the nearest neighbours are listed, so longer bonds may be left out.", "The remaining notes are on the crystal's structure and ground state.", "The measured crystal that matches it was made under high pressure, and may be only metastable at normal pressure.", "A real form can lie above another if it is made at high pressure or temperature. DFT can also misrank two forms, as r²SCAN puts rutile above anatase, and hcp Co above bcc."], "caution": "Some of these results are doubtful; see the notes after them.", "values": {"host_band_gap_eV": 1.39, "stable_charges": [1, 0, -1], "transition_levels": [{"charges": "+1/0", "above_valence_band_eV": 0.45, "below_conduction_band_eV": 0.94}, {"charges": "0/-1", "above_valence_band_eV": 0.69, "below_conduction_band_eV": 0.71}]}, "structure": {"cell": {"a": 6.6, "c": 17.729}, "sites": [["In", "12c", 0, 0, 0.1456], ["S", "18e", 0.2996, 0, 0.25]], "relaxed_in": "r²SCAN", "starting_structure": "a measured one from the Crystallography Open Database"}, "ground_state": {"method": "r²SCAN", "program": "our DFT code", "energy_above_hull_meV_per_atom": 21, "magnetic_order": "none"}, "notes_on_the_results": {"notes": ["VASP then ran HSE06 on five of the defect's structures and on the perfect cell, with the atoms held. Those are the states that were stable in r²SCAN or might become so, and the hybrid hasn't tested any other charge. The valence-band top is the perfect cell's highest level, moved by r²SCAN's step from its k-point to the true top, and the gap of 1.4 eV is HSE06's by our DFT code.", "As the Fermi level rises through the gap, the defect's charge goes from +1 to 0, then −1. (+1/0) lies 0.45 eV above the valence-band top and 0.94 eV below the conduction-band bottom. (0/−1) lies 0.69 eV above the valence-band top and 0.71 eV below the conduction-band bottom.", "Counting from the valence-band top, the study from r²SCAN's energies, in the same gap, has (+1/0) at 0.86 eV; (0/−1) at 1.07 eV.", "At a charge of +1, with three unpaired electrons and 84% of the atoms' spin on one Mn, it has 6 S at 2.35 to 2.47 Å, where In had 6 S at 2.57 to 2.71 Å. At a charge of 0, with four unpaired electrons and 90% of the atoms' spin on one Mn, it has 6 S at 2.39 to 2.64 Å, where In had 6 S at 2.57 to 2.71 Å. At a charge of −1, with five unpaired electrons and 97% of the atoms' spin on one Mn, it has 6 S at 2.53 to 2.66 Å, where In had 6 S at 2.57 to 2.71 Å.", "The charge 0 is stable by only 0.12 eV, which is within this method's error, so it may not be stable at all.", "The remaining notes are on the crystal's structure and ground state.", "The crystal lies 21 meV per atom above another structure of this formula, a measured one (COD 4000813) in space group I4_1/amd.", "At its size, the gap in r²SCAN is typically 20 to 40% too narrow, by our tests, and can be under half the real one."]}, "run_times": {"this_property": ["Our DFT code, r²SCAN single point (10 atoms, 50 k-points): 3 s on 4 vCPUs (AMD EPYC 9R45).", "Our DFT code, HSE06 single point with band energies (10 atoms, 4×4×4 k-mesh, bands at 2 k-points): 26 s on 16 vCPUs (AMD EPYC).", "Our DFT code, r²SCAN single point with band energies (10 atoms, 108 k-points, bands at 4 k-points): 4 s on 4 vCPUs (AMD EPYC 9R45).", "Our DFT code, r²SCAN DFPT Γ-point phonons, permittivity and Born charges with their ground state (10 atoms, 100 k-points, 8×8×8 k-mesh for the density and further k-points of its own for the field's response): 2.5 min on 4 vCPUs (Intel Xeon 6975P-C).", "pydefect, finite-size charge corrections, 49 runs: 2 to 3 s each on 4 vCPUs, summing to 1.8 min.", "Its runs, timed or not, include those on the perfect crystal, and the semilocal search for the defect's structures."]}}